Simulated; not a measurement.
{"material": "Os on 3C-SiC(001)", "family": "contacts to silicon carbide", "design": {"semiconductor": "3C-SiC", "face": "(001)", "contact": "Os"}, "name": "Os on 3C-SiC(001)", "semiconductor": "3C-SiC", "semiconductor_face": "(001)", "contact": "Os", "contact_structure": "hcp", "contact_space_group": "P6_3/mmc", "spin": "none, so any magnetic order is left out", "terminating_element": null, "segregated_element": null, "method": "Periodic cells of alternating semiconductor and contact, each with two interfaces and its own orientation of the contact, which takes the strain. The learned potential PET-MAD chose each cell's endings and arrangement. Our DFT code then relaxed all but the semiconductor's middle in r²SCAN (PAW, 480 eV). A barrier joins r²SCAN's Fermi level to the bulk's HSE06 band edges through the electrostatic potential in that middle, with spin–orbit coupling in the valence edge. It and the interface energy are means of the cell's two interfaces. The interface energy is against the bulk semiconductor and the strained contact, whose strain energy is the learned potential's, at the chemical potentials given, which are in the middle of any range that is left free, and against the pure element for any added atoms. That with no reservoir has each cell at the potentials that favour it least, of those that the two crystals allow. A relaxation has settled once its forces are under 0.12 eV/Å and the next step promises under 0.03 eV, or once they are under 0.35 eV/Å and two steps have gained under 0.03 eV.", "check_against_measurements": {"summary": "This method failed its comparison with measurements on such contacts. Against 8 published barriers of cleanly laid or reacted contacts on bare 6H-SiC, it was 0.39 eV off (root mean square), and 0.18 eV too high on average. Seven more, on oxygen-covered 3C-SiC, were 0.71 eV too low. Over all 15, the difference between two contacts was 0.51 eV off, which is worse than the 0.41 eV of predicting none, and had the right sign in only 12 of 23 pairs that differ by 0.2 eV or more. Most compounds, and interface energies, are unchecked. The calculated gaps are 0.11 to 0.14 eV under the measured ones in Hara's thesis (Kyoto University). So these values are this method's, and aren't known to be a real contact's.", "properties": {}}, "notes": ["every interface is clean and at 0 K; the search lets the outer 3 to 4 Å of each crystal mix, which for a reactive metal can take up most or all of the contact, as that may be only 11 Å thick", "the search is short and can miss the lowest arrangement, and the barriers have no image lowering or band bending", "the k-mesh is shifted to leave out the zone's centre, so states at a band's very edge aren't sampled; a negative barrier means that the Fermi level lies in the band, and its size is rough", "VASP supplied the band edges' small steps from the k-mesh to the true extrema, and the spin–orbit shift"], "electron_barrier_eV": 0.61, "hole_barrier_eV": 1.61, "hse06_band_gap_eV": 2.22, "interface_energy_J_per_m2": 2.34, "interface_energy_with_no_reservoir_J_per_m2": 2.64, "values_are": "means over the cells", "cells_without_a_result": 0, "barrier_standard_error_eV": 0.16, "barrier_standard_error_is": "from the 0.27 eV by which such a contact's cells usually scatter", "chemical_potentials_against_the_elements_eV": {"Si": -0.36, "C": -0.36, "Os": 0.0}, "cells": [{"contact_face": "(10-10)", "contact_strains_percent": [6.0, 0.8], "area_angstrom2": 75.8, "formula": "C72Os72Si80", "electron_barrier_eV": 0.57, "hole_barrier_eV": 1.65, "interface_energy_J_per_m2": 2.17, "k_mesh": [4, 4, 1], "largest_force_eV_per_angstrom": 0.166, "relaxation_settled": true, "thickest_mixed_layer_angstrom": 0.0, "contact_atoms": 72, "contact_atoms_over_3.6_angstrom_from_the_semiconductors": 48, "structure_from_the_learned_potential": {"lattice_angstrom": [[6.157, 6.157, 0.0], [-6.157, 6.157, 0.0], [-2.569, 0.505, 35.299]], "species": ["Os", "Os", "Os", "Os", "Os", "Os", "Os", "Os", "Os", "Os", "Os", "Os", "Os", "Os", "Os", "Os", "Os", "Os", "Os", "Os", "Os", "Os", "Os", "Os", "Si", "Si", "Si", "Si", "Si", "Si", "Si", "Si", "C", "C", "C", "C", "C", "C", "C", "C", "Si", "Si", "Si", "Si", "Si", "Si", "Si", "Si", "C", "C", "C", "C", "C", "C", "C", "C", "Si", "Si", "Si", "Si", "Si", "Si", "Si", "Si", "C", "C", "C", "C", "C", "C", "C", "C", "Si", "Si", "Si", "Si", "Si", "Si", "Si", "Si", "C", "C", "C", "C", "C", "C", "C", "C", "Si", "Si", "Si", "Si", "Si", "Si", "Si", "Si", "C", "C", "C", "C", "C", "C", "C", "C", "Si", "Si", "Si", "Si", "Si", "Si", "Si", "Si", "C", "C", "C", "C", "C", "C", "C", "C", "Si", "Si", "Si", "Si", "Si", "Si", "Si", "Si", "C", "C", "C", "C", "C", "C", "C", "C", "Si", "Si", "Si", "Si", "Si", "Si", "Si", "Si", "C", "C", "C", "C", "C", "C", "C", "C", "Si", "Si", "Si", "Si", "Si", "Si", "Si", "Si", "C", "C", "C", "C", "C", "C", "C", "C", "Si", "Si", "Si", "Si", "Si", "Si", "Si", "Si", "Os", "Os", "Os", "Os", "Os", "Os", "Os", "Os", "Os", "Os", "Os", "Os", "Os", "Os", "Os", "Os", "Os", "Os", "Os", "Os", "Os", "Os", "Os", "Os", "Os", "Os", "Os", "Os", "Os", "Os", "Os", "Os", "Os", "Os", "Os", "Os", "Os", "Os", "Os", "Os", "Os", "Os", "Os", "Os", "Os", "Os", "Os", "Os"], "cartesian_positions_angstrom": [[-0.002, 7.702, -15.098], [3.077, 4.623, -15.098], [5.141, 6.691, -15.05], [2.062, 9.769, -15.05], [-2.066, 5.634, -15.059], [1.012, 2.556, -15.059], [2.546, 7.168, -14.365], [-0.532, 10.247, -14.365], [0.526, 5.157, -14.371], [-2.552, 8.236, -14.371], [-1.54, 3.087, -14.32], [-4.619, 6.166, -14.32], [4.063, 5.633, -12.8], [0.984, 8.711, -12.8], [-0.99, 6.692, -12.804], [2.089, 3.613, -12.804], [-3.079, 4.625, -12.664], [-0.001, 1.547, -12.663], [3.502, 8.184, -12.113], [0.424, 11.263, -12.113], [-0.427, 4.146, -12.114], [-3.505, 7.225, -12.114], [1.537, 6.165, -12.076], [-1.541, 9.244, -12.076], [-1.293, 10.972, -10.448], [1.786, 7.893, -10.448], [1.291, 4.43, -10.451], [-1.787, 7.508, -10.451], [-1.768, 4.572, -10.276], [1.311, 1.494, -10.276], [-1.314, 1.591, -10.275], [-4.392, 4.67, -10.275], [1.54, 6.161, -9.437], [-1.539, 9.24, -9.437], [-1.573, 6.132, -9.232], [4.65, 6.191, -9.23], [1.506, 3.053, -9.232], [1.571, 9.269, -9.23], [-1.539, 3.082, -9.143], [-4.618, 6.16, -9.143], [-3.065, 9.248, -8.243], [3.064, 6.152, -8.242], [0.013, 6.17, -8.243], [-0.014, 9.231, -8.242], [-3.082, 6.176, -8.105], [3.082, 9.225, -8.104], [-0.004, 3.097, -8.105], [0.004, 12.304, -8.105], [3.078, 4.621, -7.131], [-0.001, 7.7, -7.132], [3.059, 7.661, -7.081], [-3.06, 7.739, -7.081], [0.018, 4.66, -7.082], [-0.02, 10.74, -7.081], [-0.001, 1.543, -7.043], [-3.08, 4.622, -7.043], [1.55, 4.63, -6.001], [1.526, 7.688, -6.001], [4.606, 4.61, -6.0], [-1.527, 7.708, -6.001], [4.606, 7.686, -5.979], [1.528, 10.764, -5.979], [-1.529, 4.633, -5.98], [-4.607, 7.712, -5.98], [-1.54, 3.081, -4.902], [-1.536, 6.17, -4.901], [-4.618, 6.16, -4.902], [1.543, 3.092, -4.901], [1.539, 6.159, -4.902], [1.535, 9.225, -4.901], [-1.54, 9.237, -4.902], [4.614, 6.147, -4.901], [0.0, 0.0, -3.81], [0.0, 3.079, -3.81], [-3.079, 3.079, -3.81], [-3.079, 6.157, -3.81], [3.079, 3.079, -3.81], [3.079, 6.157, -3.81], [0.0, 6.157, -3.81], [0.0, 9.236, -3.81], [0.0, 1.539, -2.721], [0.0, 4.618, -2.721], [-3.079, 4.618, -2.721], [-3.079, 7.696, -2.721], [3.079, 4.618, -2.721], [3.079, 7.696, -2.721], [0.0, 7.696, -2.721], [0.0, 10.775, -2.721], [1.539, 10.775, -1.633], [1.539, 1.539, -1.633], [4.618, 7.696, -1.633], [-1.539, 4.618, -1.633], [-1.539, 7.696, -1.633], [4.618, 4.618, -1.633], [1.539, 4.618, -1.633], [1.539, 7.696, -1.633], [-4.618, 6.157, -0.544], [1.539, 3.079, -0.544], [-1.539, 3.079, -0.544], [-1.539, 6.157, -0.544], [-1.539, 9.236, -0.544], [4.618, 6.157, -0.544], [1.539, 6.157, -0.544], [1.539, 9.236, -0.544], [-3.079, 3.079, 0.544], [-3.079, 6.157, 0.544], [0.0, 0.0, 0.544], [0.0, 3.079, 0.544], [0.0, 6.157, 0.544], [0.0, 9.236, 0.544], [3.079, 3.079, 0.544], [3.079, 6.157, 0.544], [-3.079, 4.618, 1.633], [-3.079, 7.696, 1.633], [0.0, 1.539, 1.633], [0.0, 4.618, 1.633], [0.0, 7.696, 1.633], [0.0, 10.775, 1.633], [3.079, 4.618, 1.633], [3.079, 7.696, 1.633], [4.618, 7.696, 2.721], [-1.539, 4.618, 2.721], [-4.618, 4.618, 2.721], [1.539, 1.539, 2.721], [1.539, 4.618, 2.721], [1.539, 7.696, 2.721], [-1.539, 7.696, 2.721], [4.618, 4.618, 2.721], [-1.539, 3.079, 3.81], [-1.539, 6.157, 3.81], [-4.618, 6.157, 3.81], [1.539, 3.079, 3.81], [1.539, 6.157, 3.81], [1.539, 9.236, 3.81], [-1.539, 9.236, 3.81], [4.618, 6.157, 3.81], [0.006, 0.009, 4.907], [-0.005, 3.065, 4.907], [-3.073, 3.088, 4.907], [-3.084, 6.143, 4.907], [3.07, 3.066, 4.89], [3.087, 6.166, 4.89], [-0.008, 6.144, 4.89], [0.009, 9.244, 4.89], [3.078, 4.616, 5.952], [0.0, 7.694, 5.952], [0.037, 10.792, 5.99], [-0.037, 4.596, 5.989], [-3.116, 7.674, 5.989], [3.116, 7.714, 5.989], [0.001, 1.537, 6.038], [-3.078, 4.616, 6.038], [1.525, 4.617, 7.013], [-1.554, 7.696, 7.013], [-1.525, 10.769, 7.013], [1.554, 7.691, 7.013], [1.531, 1.522, 7.149], [-1.548, 4.601, 7.15], [-4.608, 4.628, 7.149], [-1.529, 1.549, 7.149], [-1.539, 9.232, 8.048], [1.54, 6.154, 8.048], [-1.509, 6.186, 8.138], [1.569, 3.108, 8.138], [4.588, 6.121, 8.14], [1.51, 9.2, 8.14], [-4.619, 6.153, 8.346], [-1.54, 3.075, 8.345], [-0.05, 9.009, 9.182], [0.051, 6.379, 9.181], [3.13, 3.3, 9.181], [3.028, 5.93, 9.182], [-2.885, 6.401, 9.357], [2.888, 8.979, 9.356], [-0.191, 12.057, 9.357], [0.194, 3.323, 9.357], [-4.618, 6.158, 10.987], [-1.539, 3.08, 10.987], [-2.598, 8.12, 11.022], [0.48, 5.042, 11.022], [-0.48, 10.346, 11.024], [2.598, 7.268, 11.024], [-0.0, 7.695, 11.569], [3.078, 4.616, 11.569], [-2.066, 5.603, 11.71], [1.013, 2.524, 11.71], [2.069, 9.791, 11.709], [5.148, 6.712, 11.709], [-1.544, 9.232, 13.226], [1.534, 6.153, 13.226], [-3.612, 7.167, 13.278], [-0.534, 4.088, 13.278], [3.61, 8.225, 13.275], [0.531, 11.303, 13.275], [1.01, 8.71, 13.956], [4.088, 5.631, 13.956], [-1.014, 6.68, 13.966], [2.064, 3.602, 13.966], [-3.08, 4.616, 14.005], [-0.002, 1.538, 14.005], [-4.624, 6.152, 15.584], [-1.545, 3.074, 15.584], [-0.523, 10.255, 15.558], [2.556, 7.176, 15.558], [-2.559, 8.216, 15.567], [0.519, 5.138, 15.567], [5.116, 6.657, 16.314], [2.037, 9.735, 16.314], [3.083, 4.624, 16.319], [0.005, 7.703, 16.319], [1.029, 2.57, 16.319], [-2.05, 5.648, 16.319], [0.501, 11.279, 17.886], [3.58, 8.2, 17.886], [-1.531, 9.246, 17.892], [1.548, 6.168, 17.892], [-3.601, 7.177, 17.888], [-0.522, 4.098, 17.888], [4.106, 5.649, 18.648], [1.028, 8.728, 18.648], [2.053, 3.594, 18.622], [-1.026, 6.672, 18.622], [-0.013, 1.528, 18.638], [-3.091, 4.606, 18.638]]}, "structure_relaxed_in_r2scan": {"lattice_angstrom": [[6.157, 6.157, 0.0], [-6.157, 6.157, 0.0], [-2.566, 0.511, 35.261]], "species": ["Os", "Os", "Os", "Os", "Os", "Os", "Os", "Os", "Os", "Os", "Os", "Os", "Os", "Os", "Os", "Os", "Os", "Os", "Os", "Os", "Os", "Os", "Os", "Os", "Si", "Si", "Si", "Si", "Si", "Si", "Si", "Si", "C", "C", "C", "C", "C", "C", "C", "C", "Si", "Si", "Si", "Si", "Si", "Si", "Si", "Si", "C", "C", "C", "C", "C", "C", "C", "C", "Si", "Si", "Si", "Si", "Si", "Si", "Si", "Si", "C", "C", "C", "C", "C", "C", "C", "C", "Si", "Si", "Si", "Si", "Si", "Si", "Si", "Si", "C", "C", "C", "C", "C", "C", "C", "C", "Si", "Si", "Si", "Si", "Si", "Si", "Si", "Si", "C", "C", "C", "C", "C", "C", "C", "C", "Si", "Si", "Si", "Si", "Si", "Si", "Si", "Si", "C", "C", "C", "C", "C", "C", "C", "C", "Si", "Si", "Si", "Si", "Si", "Si", "Si", "Si", "C", "C", "C", "C", "C", "C", "C", "C", "Si", "Si", "Si", "Si", "Si", "Si", "Si", "Si", "C", "C", "C", "C", "C", "C", "C", "C", "Si", "Si", "Si", "Si", "Si", "Si", "Si", "Si", "C", "C", "C", "C", "C", "C", "C", "C", "Si", "Si", "Si", "Si", "Si", "Si", "Si", "Si", "Os", "Os", "Os", "Os", "Os", "Os", "Os", "Os", "Os", "Os", "Os", "Os", "Os", "Os", "Os", "Os", "Os", "Os", "Os", "Os", "Os", "Os", "Os", "Os", "Os", "Os", "Os", "Os", "Os", "Os", "Os", "Os", "Os", "Os", "Os", "Os", "Os", "Os", "Os", "Os", "Os", "Os", "Os", "Os", "Os", "Os", "Os", "Os"], "cartesian_positions_angstrom": [[0.0, 7.699, -15.087], [3.079, 4.621, -15.087], [5.131, 6.667, -15.027], [2.053, 9.746, -15.027], [-2.057, 5.65, -15.028], [1.022, 2.571, -15.028], [2.538, 7.15, -14.346], [-0.54, 10.229, -14.346], [0.538, 5.171, -14.344], [-2.541, 8.25, -14.344], [-1.544, 3.078, -14.3], [-4.622, 6.156, -14.3], [4.069, 5.628, -12.792], [0.991, 8.706, -12.792], [-0.994, 6.691, -12.792], [2.085, 3.613, -12.792], [-3.08, 4.619, -12.636], [-0.001, 1.54, -12.636], [3.5, 8.143, -12.13], [0.421, 11.222, -12.13], [-0.425, 4.172, -12.131], [-3.504, 7.251, -12.131], [1.54, 6.159, -12.08], [-1.538, 9.238, -12.08], [-1.282, 10.958, -10.434], [1.796, 7.88, -10.434], [1.283, 4.431, -10.439], [-1.796, 7.51, -10.439], [-1.751, 4.568, -10.286], [1.328, 1.49, -10.286], [-1.328, 1.59, -10.286], [-4.406, 4.668, -10.286], [1.54, 6.156, -9.418], [-1.539, 9.235, -9.418], [-1.581, 6.13, -9.227], [4.659, 6.184, -9.227], [1.498, 3.052, -9.227], [1.581, 9.263, -9.227], [-1.539, 3.079, -9.137], [-4.618, 6.157, -9.137], [-3.076, 9.246, -8.237], [3.076, 6.146, -8.237], [0.003, 6.168, -8.238], [-0.003, 9.224, -8.238], [-3.087, 6.176, -8.101], [3.088, 9.217, -8.101], [-0.009, 3.099, -8.101], [0.009, 12.295, -8.101], [3.079, 4.618, -7.124], [-0.0, 7.696, -7.124], [3.061, 7.658, -7.076], [-3.061, 7.734, -7.076], [0.018, 4.656, -7.076], [-0.018, 10.736, -7.076], [-0.0, 1.54, -7.045], [-3.079, 4.618, -7.044], [1.55, 4.629, -5.999], [1.528, 7.685, -5.999], [4.608, 4.607, -5.999], [-1.529, 7.708, -5.999], [4.608, 7.683, -5.981], [1.529, 10.761, -5.98], [-1.53, 4.632, -5.98], [-4.608, 7.71, -5.981], [-1.539, 3.078, -4.902], [-1.536, 6.169, -4.899], [-4.618, 6.157, -4.902], [1.542, 3.09, -4.899], [1.539, 6.157, -4.899], [1.536, 9.224, -4.899], [-1.539, 9.236, -4.899], [4.615, 6.146, -4.899], [0.0, 0.0, -3.81], [0.0, 3.079, -3.81], [-3.079, 3.079, -3.81], [-3.079, 6.157, -3.81], [3.079, 3.079, -3.81], [3.079, 6.157, -3.81], [0.0, 6.157, -3.81], [0.0, 9.236, -3.81], [0.0, 1.539, -2.721], [0.0, 4.618, -2.721], [-3.079, 4.618, -2.721], [-3.079, 7.696, -2.721], [3.079, 4.618, -2.721], [3.079, 7.696, -2.721], [0.0, 7.696, -2.721], [0.0, 10.775, -2.721], [1.539, 10.775, -1.633], [1.539, 1.539, -1.633], [4.618, 7.696, -1.633], [-1.539, 4.618, -1.633], [-1.539, 7.696, -1.633], [4.618, 4.618, -1.633], [1.539, 4.618, -1.633], [1.539, 7.696, -1.633], [-4.618, 6.157, -0.544], [1.539, 3.079, -0.544], [-1.539, 3.079, -0.544], [-1.539, 6.157, -0.544], [-1.539, 9.236, -0.544], [4.618, 6.157, -0.544], [1.539, 6.157, -0.544], [1.539, 9.236, -0.544], [-3.079, 3.079, 0.544], [-3.079, 6.157, 0.544], [0.0, 0.0, 0.544], [0.0, 3.079, 0.544], [0.0, 6.157, 0.544], [0.0, 9.236, 0.544], [3.079, 3.079, 0.544], [3.079, 6.157, 0.544], [-3.079, 4.618, 1.633], [-3.079, 7.696, 1.633], [0.0, 1.539, 1.633], [0.0, 4.618, 1.633], [0.0, 7.696, 1.633], [0.0, 10.775, 1.633], [3.079, 4.618, 1.633], [3.079, 7.696, 1.633], [4.618, 7.696, 2.721], [-1.539, 4.618, 2.721], [-4.618, 4.618, 2.721], [1.539, 1.539, 2.721], [1.539, 4.618, 2.721], [1.539, 7.696, 2.721], [-1.539, 7.696, 2.721], [4.618, 4.618, 2.721], [-1.539, 3.079, 3.81], [-1.539, 6.157, 3.81], [-4.618, 6.157, 3.81], [1.539, 3.079, 3.81], [1.539, 6.157, 3.81], [1.539, 9.236, 3.81], [-1.539, 9.236, 3.81], [4.618, 6.157, 3.81], [0.007, 0.01, 4.908], [-0.007, 3.068, 4.908], [-3.071, 3.088, 4.908], [-3.086, 6.147, 4.908], [3.069, 3.069, 4.893], [3.088, 6.167, 4.893], [-0.009, 6.148, 4.893], [0.009, 9.245, 4.893], [3.078, 4.618, 5.956], [-0.0, 7.696, 5.956], [0.037, 10.793, 5.987], [-0.037, 4.6, 5.987], [-3.116, 7.678, 5.987], [3.116, 7.714, 5.987], [0.0, 1.539, 6.034], [-3.078, 4.617, 6.034], [1.52, 4.626, 7.013], [-1.559, 7.704, 7.013], [-1.52, 10.767, 7.014], [1.558, 7.688, 7.013], [1.529, 1.536, 7.148], [-1.55, 4.615, 7.148], [-4.607, 4.621, 7.148], [-1.528, 1.543, 7.148], [-1.54, 9.235, 8.048], [1.539, 6.157, 8.048], [-1.512, 6.198, 8.139], [1.567, 3.12, 8.139], [4.59, 6.116, 8.139], [1.511, 9.195, 8.139], [-4.617, 6.157, 8.332], [-1.539, 3.078, 8.332], [-0.052, 9.023, 9.198], [0.05, 6.37, 9.198], [3.129, 3.291, 9.198], [3.027, 5.945, 9.198], [-2.89, 6.413, 9.351], [2.893, 8.978, 9.347], [-0.186, 12.057, 9.347], [0.188, 3.335, 9.351], [-4.62, 6.158, 10.99], [-1.541, 3.079, 10.99], [-2.631, 8.122, 11.044], [0.447, 5.044, 11.044], [-0.448, 10.352, 11.043], [2.63, 7.274, 11.043], [-0.001, 7.697, 11.553], [3.078, 4.619, 11.553], [-2.072, 5.611, 11.704], [1.006, 2.533, 11.704], [2.069, 9.784, 11.704], [5.147, 6.706, 11.704], [-1.539, 9.239, 13.214], [1.54, 6.161, 13.214], [-3.632, 7.157, 13.256], [-0.554, 4.078, 13.256], [3.625, 8.237, 13.259], [0.547, 11.316, 13.259], [1.03, 8.722, 13.94], [4.108, 5.644, 13.94], [-1.032, 6.673, 13.943], [2.046, 3.595, 13.943], [-3.081, 4.617, 14.0], [-0.002, 1.538, 14.0], [-4.62, 6.156, 15.573], [-1.541, 3.078, 15.573], [-0.521, 10.253, 15.548], [2.557, 7.174, 15.548], [-2.557, 8.222, 15.554], [0.521, 5.144, 15.554], [5.119, 6.662, 16.311], [2.04, 9.74, 16.311], [3.08, 4.621, 16.301], [0.001, 7.7, 16.301], [1.034, 2.575, 16.302], [-2.044, 5.653, 16.302], [0.508, 11.286, 17.874], [3.587, 8.207, 17.874], [-1.532, 9.247, 17.864], [1.547, 6.168, 17.864], [-3.603, 7.173, 17.874], [-0.525, 4.094, 17.874], [4.113, 5.651, 18.626], [1.034, 8.73, 18.626], [2.052, 3.592, 18.601], [-1.027, 6.67, 18.601], [-0.015, 1.529, 18.622], [-3.093, 4.607, 18.622]]}}, {"contact_face": "(10-10)", "contact_strains_percent": [0.6, -4.4], "area_angstrom2": 56.9, "formula": "C61Os59Si67", "electron_barrier_eV": 0.75, "hole_barrier_eV": 1.47, "interface_energy_J_per_m2": 2.59, "k_mesh": [4, 4, 1], "largest_force_eV_per_angstrom": 0.251, "relaxation_settled": true, "thickest_mixed_layer_angstrom": 0.4, "contact_atoms": 59, "contact_atoms_over_3.6_angstrom_from_the_semiconductors": 36, "structure_from_the_learned_potential": {"lattice_angstrom": [[3.079, 6.157, 0.0], [-6.157, 6.157, 0.0], [-0.78, 1.066, 38.483]], "species": ["Os", "Os", "Os", "Os", "Os", "Os", "Os", "Os", "Os", "Os", "Os", "Os", "Os", "Os", "Os", "Os", "Os", "Os", "Os", "Os", "C", "Si", "Si", "Si", "Si", "Si", "Si", "C", "C", "C", "C", "C", "C", "Si", "Si", "Si", "Si", "Si", "Si", "C", "C", "C", "C", "C", "C", "Si", "Si", "Si", "Si", "Si", "Si", "C", "C", "C", "C", "C", "C", "Si", "Si", "Si", "Si", "Si", "Si", "C", "C", "C", "C", "C", "C", "Si", "Si", "Si", "Si", "Si", "Si", "C", "C", "C", "C", "C", "C", "Si", "Si", "Si", "Si", "Si", "Si", "C", "C", "C", "C", "C", "C", "Si", "Si", "Si", "Si", "Si", "Si", "C", "C", "C", "C", "C", "C", "Si", "Si", "Si", "Si", "Si", "Si", "C", "C", "C", "C", "C", "C", "Si", "Si", "Si", "Si", "Si", "Si", "C", "C", "C", "C", "C", "C", "Si", "Si", "Si", "Si", "Si", "Si", "C", "C", "C", "C", "C", "C", "Si", "Si", "Si", "Si", "Si", "Si", "Os", "Os", "Os", "Os", "Si", "Os", "Os", "Os", "Os", "Os", "Os", "Os", "Os", "Os", "Os", "Os", "Os", "Os", "Os", "Os", "Os", "Os", "Os", "Os", "Os", "Os", "Os", "Os", "Os", "Os", "Os", "Os", "Os", "Os", "Os", "Os", "Os", "Os", "Os", "Os"], "cartesian_positions_angstrom": [[-2.47, 3.392, -15.579], [2.47, 5.849, -15.578], [0.001, 4.621, -15.582], [-4.297, 7.085, -15.561], [-1.86, 8.313, -15.564], [0.297, 7.084, -14.816], [-0.297, 2.159, -14.818], [-4.618, 4.621, -14.806], [-4.01, 9.548, -14.774], [-2.147, 5.852, -14.772], [-5.517, 6.434, -13.21], [-0.639, 8.965, -13.209], [1.192, 5.22, -13.189], [-1.191, 4.02, -13.188], [-3.078, 7.7, -13.167], [-1.539, 1.542, -12.533], [0.901, 2.696, -12.371], [-0.901, 6.545, -12.371], [-2.83, 10.239, -12.251], [-3.33, 5.154, -12.252], [0.0, 4.618, -11.467], [1.651, 4.56, -10.436], [-1.651, 4.684, -10.437], [-1.864, 7.654, -10.37], [-4.299, 7.749, -10.368], [-1.542, 10.779, -10.313], [1.539, 7.702, -10.285], [-1.549, 3.112, -9.289], [1.548, 6.135, -9.29], [-1.511, 9.216, -9.268], [-4.649, 6.185, -9.268], [-1.58, 6.14, -9.226], [-4.579, 9.262, -9.224], [-0.018, 6.149, -8.196], [0.016, 3.095, -8.194], [0.002, 9.226, -8.174], [-0.004, 0.016, -8.173], [-3.102, 6.153, -8.154], [-3.055, 9.248, -8.152], [0.007, 7.686, -7.092], [-0.009, 1.556, -7.092], [-0.0, 4.622, -7.091], [-3.079, 7.7, -7.073], [-3.068, 10.793, -7.073], [-3.09, 4.606, -7.074], [-1.54, 4.616, -5.994], [-1.54, 1.541, -5.993], [1.54, 4.623, -5.994], [-1.536, 7.692, -5.992], [-4.622, 7.705, -5.992], [-1.539, 10.777, -5.979], [-1.54, 3.079, -4.901], [-1.538, 6.155, -4.901], [-1.539, 9.233, -4.898], [-4.618, 6.164, -4.899], [1.538, 3.084, -4.901], [1.539, 6.16, -4.901], [3.079, 6.157, -3.81], [0.0, 3.079, -3.81], [0.0, 6.157, -3.81], [0.0, 9.236, -3.81], [-3.079, 6.157, -3.81], [-3.079, 9.236, -3.81], [0.0, 1.539, -2.721], [0.0, 4.618, -2.721], [0.0, 7.696, -2.721], [-3.079, 4.618, -2.721], [-3.079, 7.696, -2.721], [-3.079, 10.775, -2.721], [-1.539, 10.775, -1.633], [-4.618, 7.696, -1.633], [1.539, 4.618, -1.633], [1.539, 7.696, -1.633], [-1.539, 4.618, -1.633], [-1.539, 7.696, -1.633], [-4.618, 6.157, -0.544], [1.539, 3.079, -0.544], [1.539, 6.157, -0.544], [-1.539, 3.079, -0.544], [-1.539, 6.157, -0.544], [-1.539, 9.236, -0.544], [0.0, 9.236, 0.544], [-3.079, 6.157, 0.544], [-3.079, 9.236, 0.544], [3.079, 6.157, 0.544], [0.0, 3.079, 0.544], [0.0, 6.157, 0.544], [-3.079, 4.618, 1.633], [-3.079, 7.696, 1.633], [-3.079, 10.775, 1.633], [0.0, 1.539, 1.633], [0.0, 4.618, 1.633], [0.0, 7.696, 1.633], [1.539, 7.696, 2.721], [-1.539, 4.618, 2.721], [-1.539, 7.696, 2.721], [-1.539, 10.775, 2.721], [-4.618, 7.696, 2.721], [1.539, 4.618, 2.721], [-1.539, 3.079, 3.81], [-1.539, 6.157, 3.81], [-1.539, 9.236, 3.81], [-4.618, 6.157, 3.81], [1.539, 3.079, 3.81], [1.539, 6.157, 3.81], [3.079, 6.157, 4.899], [0.0, 3.074, 4.899], [-0.0, 6.158, 4.901], [-0.001, 9.235, 4.899], [-3.078, 6.152, 4.9], [-3.078, 9.232, 4.9], [-0.001, 4.613, 5.984], [-3.077, 10.775, 5.985], [-3.074, 7.688, 5.99], [-0.004, 7.701, 5.992], [-3.078, 4.614, 5.991], [0.0, 1.536, 5.995], [1.54, 4.614, 7.069], [-4.609, 7.682, 7.081], [-1.542, 10.764, 7.081], [-1.535, 4.615, 7.081], [-1.545, 1.55, 7.083], [-1.54, 7.693, 7.092], [1.51, 6.158, 8.15], [-4.59, 9.228, 8.152], [-4.61, 6.135, 8.178], [-1.524, 6.146, 8.18], [-1.54, 3.092, 8.186], [-1.559, 9.236, 8.186], [3.041, 6.144, 9.216], [0.049, 3.094, 9.233], [-3.049, 6.12, 9.269], [-0.028, 9.242, 9.271], [0.006, 6.173, 9.298], [-3.095, 9.21, 9.308], [0.003, 1.542, 10.241], [-3.152, 10.785, 10.347], [0.069, 4.606, 10.366], [-3.043, 7.631, 10.369], [-0.031, 7.747, 10.382], [-3.076, 4.591, 10.398], [-4.641, 7.297, 11.294], [-1.497, 1.786, 11.345], [-4.706, 4.819, 11.426], [-1.471, 4.448, 11.432], [1.544, 4.804, 11.6], [-1.545, 7.647, 11.606], [-2.464, 9.381, 13.247], [-0.881, 5.83, 13.256], [1.69, 6.781, 13.304], [-5.07, 8.202, 13.372], [-3.264, 4.5, 13.674], [-1.214, 3.262, 13.75], [1.344, 4.418, 14.111], [-5.345, 5.691, 14.122], [-0.405, 8.191, 14.169], [-2.963, 6.917, 14.168], [-0.198, 1.41, 15.643], [0.444, 6.286, 15.725], [-1.985, 5.035, 15.737], [-3.845, 8.789, 15.734], [-1.403, 9.989, 15.783], [-4.173, 6.314, 16.482], [-3.543, 11.261, 16.489], [-1.71, 7.517, 16.507], [0.152, 3.826, 16.516], [-2.324, 2.594, 16.523], [-3.242, 4.464, 18.098], [-5.086, 8.141, 18.106], [-0.78, 5.686, 18.108], [-2.63, 9.385, 18.104], [1.687, 6.918, 18.108], [-1.085, 3.224, 18.916], [-2.931, 6.919, 18.91], [1.369, 4.451, 18.89], [-0.467, 8.156, 18.896], [-5.398, 5.686, 18.913], [-2.011, 5.072, 20.512], [-3.861, 8.766, 20.496], [0.452, 6.304, 20.495], [-1.395, 9.997, 20.509], [-0.163, 1.375, 20.507], [0.151, 3.842, 21.302], [-1.712, 7.533, 21.301], [-3.554, 11.225, 21.312], [-2.32, 2.607, 21.313], [-4.166, 6.306, 21.314]]}, "structure_relaxed_in_r2scan": {"lattice_angstrom": [[3.079, 6.157, 0.0], [-6.157, 6.157, 0.0], [-0.656, 1.145, 38.461]], "species": ["Os", "Os", "Os", "Os", "Os", "Os", "Os", "Os", "Os", "Os", "Os", "Os", "Os", "Os", "Os", "Os", "Os", "Os", "Os", "Os", "C", "Si", "Si", "Si", "Si", "Si", "Si", "C", "C", "C", "C", "C", "C", "Si", "Si", "Si", "Si", "Si", "Si", "C", "C", "C", "C", "C", "C", "Si", "Si", "Si", "Si", "Si", "Si", "C", "C", "C", "C", "C", "C", "Si", "Si", "Si", "Si", "Si", "Si", "C", "C", "C", "C", "C", "C", "Si", "Si", "Si", "Si", "Si", "Si", "C", "C", "C", "C", "C", "C", "Si", "Si", "Si", "Si", "Si", "Si", "C", "C", "C", "C", "C", "C", "Si", "Si", "Si", "Si", "Si", "Si", "C", "C", "C", "C", "C", "C", "Si", "Si", "Si", "Si", "Si", "Si", "C", "C", "C", "C", "C", "C", "Si", "Si", "Si", "Si", "Si", "Si", "C", "C", "C", "C", "C", "C", "Si", "Si", "Si", "Si", "Si", "Si", "C", "C", "C", "C", "C", "C", "Si", "Si", "Si", "Si", "Si", "Si", "Os", "Os", "Os", "Os", "Si", "Os", "Os", "Os", "Os", "Os", "Os", "Os", "Os", "Os", "Os", "Os", "Os", "Os", "Os", "Os", "Os", "Os", "Os", "Os", "Os", "Os", "Os", "Os", "Os", "Os", "Os", "Os", "Os", "Os", "Os", "Os", "Os", "Os", "Os", "Os"], "cartesian_positions_angstrom": [[-2.475, 3.394, -15.555], [2.471, 5.846, -15.555], [-0.0, 4.621, -15.549], [-4.301, 7.071, -15.528], [-1.858, 8.32, -15.522], [0.293, 7.076, -14.784], [-0.296, 2.16, -14.788], [-4.62, 4.618, -14.786], [-4.009, 9.536, -14.751], [-2.15, 5.859, -14.75], [-5.523, 6.427, -13.181], [-0.64, 8.969, -13.177], [1.189, 5.215, -13.191], [-1.192, 4.023, -13.192], [-3.082, 7.696, -13.102], [-1.54, 1.539, -12.526], [0.887, 2.703, -12.371], [-0.891, 6.534, -12.371], [-2.842, 10.237, -12.232], [-3.313, 5.161, -12.226], [-0.002, 4.621, -11.452], [1.625, 4.553, -10.421], [-1.625, 4.683, -10.418], [-1.827, 7.63, -10.371], [-4.325, 7.761, -10.374], [-1.541, 10.775, -10.31], [1.536, 7.697, -10.28], [-1.546, 3.107, -9.286], [1.545, 6.128, -9.287], [-1.52, 9.208, -9.266], [-4.636, 6.185, -9.266], [-1.571, 6.134, -9.205], [-4.587, 9.259, -9.207], [-0.012, 6.147, -8.177], [0.01, 3.091, -8.178], [0.004, 9.222, -8.171], [-0.004, 0.014, -8.173], [-3.097, 6.143, -8.144], [-3.06, 9.248, -8.146], [0.004, 7.689, -7.083], [-0.002, 1.548, -7.087], [0.002, 4.619, -7.08], [-3.081, 7.696, -7.076], [-3.064, 10.791, -7.07], [-3.095, 4.6, -7.068], [-1.54, 4.611, -5.993], [-1.537, 1.541, -5.996], [1.542, 4.626, -5.99], [-1.541, 7.687, -5.99], [-4.619, 7.705, -5.988], [-1.541, 10.774, -5.974], [-1.54, 3.074, -4.9], [-1.539, 6.15, -4.9], [-1.539, 9.228, -4.898], [-4.618, 6.163, -4.897], [1.539, 3.086, -4.9], [1.54, 6.165, -4.9], [3.079, 6.157, -3.81], [0.0, 3.079, -3.81], [0.0, 6.157, -3.81], [0.0, 9.236, -3.81], [-3.079, 6.157, -3.81], [-3.079, 9.236, -3.81], [0.0, 1.539, -2.721], [0.0, 4.618, -2.721], [0.0, 7.696, -2.721], [-3.079, 4.618, -2.721], [-3.079, 7.696, -2.721], [-3.079, 10.775, -2.721], [-1.539, 10.775, -1.633], [-4.618, 7.696, -1.633], [1.539, 4.618, -1.633], [1.539, 7.696, -1.633], [-1.539, 4.618, -1.633], [-1.539, 7.696, -1.633], [-4.618, 6.157, -0.544], [1.539, 3.079, -0.544], [1.539, 6.157, -0.544], [-1.539, 3.079, -0.544], [-1.539, 6.157, -0.544], [-1.539, 9.236, -0.544], [0.0, 9.236, 0.544], [-3.079, 6.157, 0.544], [-3.079, 9.236, 0.544], [3.079, 6.157, 0.544], [0.0, 3.079, 0.544], [0.0, 6.157, 0.544], [-3.079, 4.618, 1.633], [-3.079, 7.696, 1.633], [-3.079, 10.775, 1.633], [0.0, 1.539, 1.633], [0.0, 4.618, 1.633], [0.0, 7.696, 1.633], [1.539, 7.696, 2.721], [-1.539, 4.618, 2.721], [-1.539, 7.696, 2.721], [-1.539, 10.775, 2.721], [-4.618, 7.696, 2.721], [1.539, 4.618, 2.721], [-1.539, 3.079, 3.81], [-1.539, 6.157, 3.81], [-1.539, 9.236, 3.81], [-4.618, 6.157, 3.81], [1.539, 3.079, 3.81], [1.539, 6.157, 3.81], [3.08, 6.164, 4.898], [0.002, 3.08, 4.899], [0.0, 6.16, 4.901], [-0.0, 9.235, 4.9], [-3.076, 6.154, 4.898], [-3.077, 9.232, 4.9], [0.001, 4.616, 5.986], [-3.074, 10.782, 5.974], [-3.071, 7.687, 5.99], [-0.008, 7.703, 5.997], [-3.08, 4.617, 5.992], [0.006, 1.544, 5.998], [1.548, 4.619, 7.061], [-4.601, 7.688, 7.082], [-1.545, 10.771, 7.077], [-1.534, 4.619, 7.078], [-1.544, 1.55, 7.079], [-1.543, 7.707, 7.098], [1.509, 6.162, 8.145], [-4.588, 9.238, 8.145], [-4.604, 6.138, 8.177], [-1.522, 6.15, 8.174], [-1.544, 3.096, 8.181], [-1.547, 9.254, 8.192], [3.041, 6.143, 9.199], [0.052, 3.103, 9.209], [-3.044, 6.137, 9.269], [-0.023, 9.256, 9.281], [0.006, 6.179, 9.294], [-3.089, 9.223, 9.299], [0.007, 1.548, 10.214], [-3.154, 10.804, 10.346], [0.079, 4.608, 10.347], [-3.039, 7.636, 10.368], [-0.031, 7.755, 10.375], [-3.075, 4.615, 10.426], [-4.646, 7.384, 11.285], [-1.488, 1.815, 11.318], [-4.72, 4.733, 11.454], [-1.438, 4.48, 11.443], [1.537, 4.797, 11.585], [-1.534, 7.663, 11.615], [-2.366, 9.4, 13.257], [-0.802, 5.855, 13.279], [1.782, 6.875, 13.287], [-4.935, 8.31, 13.338], [-3.113, 4.545, 13.688], [-1.043, 3.292, 13.913], [1.487, 4.507, 14.083], [-5.194, 5.762, 13.948], [-0.291, 8.243, 14.149], [-2.874, 6.992, 14.164], [-0.05, 1.456, 15.612], [0.569, 6.358, 15.684], [-1.859, 5.131, 15.735], [-3.72, 8.868, 15.709], [-1.301, 10.084, 15.735], [-4.036, 6.392, 16.465], [-3.44, 11.339, 16.455], [-1.58, 7.611, 16.476], [0.281, 3.889, 16.46], [-2.206, 2.669, 16.46], [-3.118, 4.534, 18.079], [-4.964, 8.214, 18.074], [-0.649, 5.762, 18.076], [-2.502, 9.468, 18.074], [1.806, 7.007, 18.078], [-0.952, 3.305, 18.904], [-2.804, 6.997, 18.894], [1.498, 4.529, 18.868], [-0.351, 8.229, 18.894], [-5.276, 5.767, 18.909], [-1.884, 5.15, 20.487], [-3.738, 8.843, 20.47], [0.578, 6.378, 20.467], [-1.278, 10.07, 20.487], [-0.04, 1.455, 20.486], [0.274, 3.917, 21.307], [-1.584, 7.616, 21.305], [-3.431, 11.299, 21.313], [-2.194, 2.69, 21.299], [-4.043, 6.38, 21.308]]}}, {"contact_face": "(0001)", "contact_strains_percent": [3.4, -5.8], "area_angstrom2": 75.8, "formula": "C72Os96Si80", "electron_barrier_eV": 0.51, "hole_barrier_eV": 1.71, "interface_energy_J_per_m2": 2.26, "k_mesh": [4, 2, 1], "largest_force_eV_per_angstrom": 0.053, "relaxation_settled": true, "thickest_mixed_layer_angstrom": 0.0, "contact_atoms": 96, "contact_atoms_over_3.6_angstrom_from_the_semiconductors": 72, "structure_from_the_learned_potential": {"lattice_angstrom": [[3.079, 6.157, 0.0], [-9.236, 6.157, 0.0], [4.068, -0.791, 39.102]], "species": ["Os", "Os", "Os", "Os", "Os", "Os", "Os", "Os", "Os", "Os", "Os", "Os", "Os", "Os", "Os", "Os", "Os", "Os", "Os", "Os", "Os", "Os", "Os", "Os", "Si", "Si", "Si", "Si", "Si", "Si", "Si", "Si", "C", "C", "C", "C", "C", "C", "C", "C", "Si", "Si", "Si", "Si", "Si", "Si", "Si", "Si", "C", "C", "C", "C", "C", "C", "C", "C", "Si", "Si", "Si", "Si", "Si", "Si", "Si", "Si", "C", "C", "C", "C", "C", "C", "C", "C", "Si", "Si", "Si", "Si", "Si", "Si", "Si", "Si", "C", "C", "C", "C", "C", "C", "C", "C", "Si", "Si", "Si", "Si", "Si", "Si", "Si", "Si", "C", "C", "C", "C", "C", "C", "C", "C", "Si", "Si", "Si", "Si", "Si", "Si", "Si", "Si", "C", "C", "C", "C", "C", "C", "C", "C", "Si", "Si", "Si", "Si", "Si", "Si", "Si", "Si", "C", "C", "C", "C", "C", "C", "C", "C", "Si", "Si", "Si", "Si", "Si", "Si", "Si", "Si", "C", "C", "C", "C", "C", "C", "C", "C", "Si", "Si", "Si", "Si", "Si", "Si", "Si", "Si", "C", "C", "C", "C", "C", "C", "C", "C", "Si", "Si", "Si", "Si", "Si", "Si", "Si", "Si", "Os", "Os", "Os", "Os", "Os", "Os", "Os", "Os", "Os", "Os", "Os", "Os", "Os", "Os", "Os", "Os", "Os", "Os", "Os", "Os", "Os", "Os", "Os", "Os", "Os", "Os", "Os", "Os", "Os", "Os", "Os", "Os", "Os", "Os", "Os", "Os", "Os", "Os", "Os", "Os", "Os", "Os", "Os", "Os", "Os", "Os", "Os", "Os", "Os", "Os", "Os", "Os", "Os", "Os", "Os", "Os", "Os", "Os", "Os", "Os", "Os", "Os", "Os", "Os", "Os", "Os", "Os", "Os", "Os", "Os", "Os", "Os"], "cartesian_positions_angstrom": [[-0.404, 2.496, -14.726], [2.419, 6.085, -14.71], [-0.163, 5.066, -14.696], [-7.074, 9.675, -14.689], [0.095, 7.63, -14.666], [-7.339, 7.108, -14.645], [-2.72, 4.041, -14.628], [-4.511, 10.702, -14.617], [-4.768, 8.133, -14.588], [-2.475, 6.602, -14.581], [-2.223, 9.167, -14.569], [-5.023, 5.576, -14.545], [1.407, 4.895, -12.584], [-1.378, 1.311, -12.583], [-1.093, 3.871, -12.566], [1.137, 2.333, -12.568], [-3.702, 2.794, -12.516], [-0.852, 6.429, -12.525], [-8.357, 5.933, -12.52], [-5.542, 9.552, -12.499], [-5.818, 7.007, -12.375], [-3.366, 5.321, -12.36], [-6.018, 4.395, -12.316], [-3.163, 7.938, -12.314], [-4.49, 10.735, -10.435], [-7.446, 7.656, -10.433], [-1.786, 4.666, -10.415], [-1.665, 7.747, -10.41], [-4.594, 7.674, -10.348], [-4.638, 4.652, -10.34], [1.601, 4.622, -10.317], [-1.607, 1.541, -10.312], [-7.676, 6.145, -9.303], [-1.56, 6.18, -9.291], [-1.585, 3.098, -9.283], [-7.657, 9.222, -9.289], [-4.617, 9.234, -9.263], [-4.621, 3.093, -9.253], [1.539, 6.16, -9.238], [-4.618, 6.164, -9.213], [-0.0, 3.082, -8.212], [-0.027, 6.158, -8.178], [-9.207, 6.165, -8.184], [-3.082, 9.241, -8.161], [-6.137, 9.242, -8.164], [-3.101, 3.081, -8.156], [-3.083, 6.165, -8.151], [-6.155, 6.159, -8.155], [-0.004, 4.613, -7.107], [0.004, 1.551, -7.109], [-0.007, 7.691, -7.086], [-6.15, 10.788, -7.09], [-3.077, 4.618, -7.073], [-3.077, 7.703, -7.07], [-6.16, 7.706, -7.077], [-6.162, 4.622, -7.072], [1.54, 4.623, -6.0], [-1.538, 1.539, -6.0], [-1.538, 4.613, -5.99], [-7.698, 7.706, -5.991], [-4.619, 7.7, -5.983], [-4.619, 4.62, -5.982], [-1.54, 7.697, -5.982], [-4.618, 10.78, -5.983], [1.539, 6.159, -4.909], [-1.537, 3.074, -4.906], [-4.62, 9.24, -4.899], [-7.699, 6.165, -4.903], [-7.698, 9.244, -4.906], [-1.537, 6.154, -4.902], [-4.617, 3.079, -4.898], [-4.619, 6.16, -4.899], [-6.157, 9.236, -3.81], [0.0, 0.0, -3.81], [-3.079, 6.157, -3.81], [-3.079, 9.236, -3.81], [-6.157, 6.157, -3.81], [0.0, 3.079, -3.81], [0.0, 6.157, -3.81], [-3.079, 3.079, -3.81], [-6.157, 10.775, -2.721], [0.0, 1.539, -2.721], [-3.079, 7.696, -2.721], [-6.157, 4.618, -2.721], [-6.157, 7.696, -2.721], [0.0, 4.618, -2.721], [0.0, 7.696, -2.721], [-3.079, 4.618, -2.721], [-4.618, 7.696, -1.633], [-4.618, 10.775, -1.633], [-1.539, 4.618, -1.633], [-1.539, 7.696, -1.633], [-4.618, 4.618, -1.633], [-7.696, 7.696, -1.633], [1.539, 4.618, -1.633], [-1.539, 1.539, -1.633], [-4.618, 9.236, -0.544], [-7.696, 6.157, -0.544], [-1.539, 6.157, -0.544], [-4.618, 3.079, -0.544], [-4.618, 6.157, -0.544], [1.539, 3.079, -0.544], [1.539, 6.157, -0.544], [-1.539, 3.079, -0.544], [-3.079, 6.157, 0.544], [-3.079, 9.236, 0.544], [0.0, 3.079, 0.544], [0.0, 6.157, 0.544], [-3.079, 3.079, 0.544], [-6.157, 6.157, 0.544], [-6.157, 9.236, 0.544], [0.0, 0.0, 0.544], [-3.079, 7.696, 1.633], [-6.157, 4.618, 1.633], [0.0, 4.618, 1.633], [0.0, 7.696, 1.633], [-3.079, 4.618, 1.633], [-6.157, 7.696, 1.633], [-6.157, 10.775, 1.633], [0.0, 1.539, 1.633], [-1.539, 4.618, 2.721], [-1.539, 7.696, 2.721], [-7.696, 7.696, 2.721], [1.539, 4.618, 2.721], [-1.539, 1.539, 2.721], [-4.618, 4.618, 2.721], [-4.618, 7.696, 2.721], [-4.618, 10.775, 2.721], [-1.539, 6.157, 3.81], [-4.618, 3.079, 3.81], [1.539, 3.079, 3.81], [1.539, 6.157, 3.81], [-1.539, 3.079, 3.81], [-4.618, 6.157, 3.81], [-4.618, 9.236, 3.81], [-7.696, 6.157, 3.81], [0.003, 3.068, 4.908], [0.005, 6.141, 4.907], [-6.16, 6.175, 4.898], [-6.163, 9.246, 4.906], [-9.238, 6.159, 4.908], [-3.073, 3.058, 4.893], [-3.077, 6.151, 4.88], [-3.079, 9.244, 4.879], [-3.077, 7.7, 5.947], [-3.076, 4.603, 5.958], [-6.157, 4.63, 5.967], [0.014, 7.675, 6.008], [-6.167, 10.785, 6.013], [-6.17, 7.718, 6.011], [0.008, 4.596, 6.016], [0.0, 1.533, 6.022], [-4.61, 4.617, 7.028], [-4.59, 7.728, 7.042], [-1.561, 7.688, 7.041], [-1.56, 4.575, 7.059], [-4.604, 10.804, 7.065], [-1.528, 1.496, 7.13], [-7.71, 7.715, 7.135], [1.54, 4.604, 7.137], [-4.595, 6.171, 8.089], [-1.565, 6.13, 8.102], [-1.555, 9.236, 8.117], [-4.578, 9.268, 8.129], [-1.583, 3.044, 8.189], [-7.665, 6.168, 8.198], [1.555, 6.115, 8.276], [1.518, 3.086, 8.281], [-3.086, 6.092, 9.157], [-3.056, 9.483, 9.223], [-6.08, 6.291, 9.252], [-3.149, 2.873, 9.262], [-0.088, 6.112, 9.291], [-6.07, 9.21, 9.302], [-0.11, 3.235, 9.373], [-6.065, 12.106, 9.392], [-5.6, 7.808, 11.252], [-0.586, 7.399, 11.292], [-5.354, 10.438, 11.305], [-0.808, 4.782, 11.303], [-5.808, 5.199, 11.33], [-3.462, 3.801, 11.403], [-3.219, 6.324, 11.428], [-1.103, 2.216, 11.433], [-2.966, 8.824, 11.444], [-8.13, 6.853, 11.445], [1.656, 5.825, 11.478], [1.389, 3.236, 11.483], [-1.618, 6.16, 13.5], [-1.897, 3.608, 13.515], [-6.504, 6.646, 13.516], [-6.242, 9.209, 13.529], [-3.738, 10.25, 13.528], [-1.373, 8.717, 13.537], [-6.005, 11.781, 13.555], [0.884, 7.201, 13.558], [0.636, 4.623, 13.563], [0.387, 2.046, 13.578], [-4.245, 5.127, 13.568], [-4.002, 7.684, 13.569], [-0.696, 7.348, 15.734], [-0.954, 4.788, 15.732], [-1.217, 2.226, 15.739], [-3.0, 8.887, 15.724], [-3.249, 6.32, 15.728], [-3.508, 3.756, 15.733], [-5.312, 10.417, 15.733], [-5.575, 7.854, 15.735], [-5.835, 5.292, 15.731], [1.613, 5.815, 15.736], [1.365, 3.244, 15.734], [-8.124, 6.828, 15.732], [-1.662, 6.152, 17.918], [-1.92, 3.59, 17.919], [0.897, 7.182, 17.918], [-3.97, 7.688, 17.903], [-4.229, 5.123, 17.906], [-1.406, 8.716, 17.912], [-6.288, 9.23, 17.912], [-6.543, 6.663, 17.91], [-3.719, 10.253, 17.906], [0.64, 4.616, 17.911], [0.382, 2.05, 17.908], [-6.031, 11.798, 17.909], [-0.696, 7.344, 20.105], [-0.954, 4.781, 20.109], [-1.217, 2.219, 20.107], [-2.999, 8.882, 20.083], [-3.255, 6.316, 20.088], [-3.512, 3.751, 20.097], [-5.32, 10.43, 20.082], [-5.569, 7.861, 20.078], [-5.824, 5.292, 20.08], [1.602, 5.812, 20.1], [1.343, 3.249, 20.094], [-8.146, 6.84, 20.088], [-1.658, 6.147, 22.304], [-1.917, 3.589, 22.313], [0.894, 7.182, 22.306], [-3.969, 7.683, 22.248], [-4.22, 5.118, 22.261], [-1.395, 8.71, 22.28], [-6.301, 9.235, 22.241], [-6.553, 6.664, 22.238], [-3.727, 10.253, 22.243], [0.633, 4.622, 22.296], [0.371, 2.058, 22.274], [-6.046, 11.804, 22.256]]}, "structure_relaxed_in_r2scan": {"lattice_angstrom": [[3.079, 6.157, 0.0], [-9.236, 6.157, 0.0], [4.101, -0.791, 39.048]], "species": ["Os", "Os", "Os", "Os", "Os", "Os", "Os", "Os", "Os", "Os", "Os", "Os", "Os", "Os", "Os", "Os", "Os", "Os", "Os", "Os", "Os", "Os", "Os", "Os", "Si", "Si", "Si", "Si", "Si", "Si", "Si", "Si", "C", "C", "C", "C", "C", "C", "C", "C", "Si", "Si", "Si", "Si", "Si", "Si", "Si", "Si", "C", "C", "C", "C", "C", "C", "C", "C", "Si", "Si", "Si", "Si", "Si", "Si", "Si", "Si", "C", "C", "C", "C", "C", "C", "C", "C", "Si", "Si", "Si", "Si", "Si", "Si", "Si", "Si", "C", "C", "C", "C", "C", "C", "C", "C", "Si", "Si", "Si", "Si", "Si", "Si", "Si", "Si", "C", "C", "C", "C", "C", "C", "C", "C", "Si", "Si", "Si", "Si", "Si", "Si", "Si", "Si", "C", "C", "C", "C", "C", "C", "C", "C", "Si", "Si", "Si", "Si", "Si", "Si", "Si", "Si", "C", "C", "C", "C", "C", "C", "C", "C", "Si", "Si", "Si", "Si", "Si", "Si", "Si", "Si", "C", "C", "C", "C", "C", "C", "C", "C", "Si", "Si", "Si", "Si", "Si", "Si", "Si", "Si", "C", "C", "C", "C", "C", "C", "C", "C", "Si", "Si", "Si", "Si", "Si", "Si", "Si", "Si", "Os", "Os", "Os", "Os", "Os", "Os", "Os", "Os", "Os", "Os", "Os", "Os", "Os", "Os", "Os", "Os", "Os", "Os", "Os", "Os", "Os", "Os", "Os", "Os", "Os", "Os", "Os", "Os", "Os", "Os", "Os", "Os", "Os", "Os", "Os", "Os", "Os", "Os", "Os", "Os", "Os", "Os", "Os", "Os", "Os", "Os", "Os", "Os", "Os", "Os", "Os", "Os", "Os", "Os", "Os", "Os", "Os", "Os", "Os", "Os", "Os", "Os", "Os", "Os", "Os", "Os", "Os", "Os", "Os", "Os", "Os", "Os"], "cartesian_positions_angstrom": [[-0.413, 2.506, -14.732], [2.413, 6.086, -14.716], [-0.19, 5.074, -14.7], [-7.081, 9.669, -14.686], [0.067, 7.635, -14.653], [-7.363, 7.109, -14.632], [-2.745, 4.033, -14.625], [-4.536, 10.709, -14.601], [-4.796, 8.15, -14.574], [-2.486, 6.595, -14.592], [-2.237, 9.169, -14.578], [-5.036, 5.589, -14.56], [1.368, 4.902, -12.605], [-1.394, 1.322, -12.598], [-1.121, 3.881, -12.579], [1.119, 2.343, -12.56], [-3.77, 2.797, -12.519], [-0.88, 6.424, -12.526], [-8.401, 5.966, -12.523], [-5.56, 9.58, -12.483], [-5.878, 7.024, -12.386], [-3.36, 5.302, -12.353], [-6.04, 4.406, -12.35], [-3.208, 7.938, -12.36], [-4.505, 10.715, -10.422], [-7.475, 7.644, -10.42], [-1.774, 4.672, -10.417], [-1.7, 7.748, -10.419], [-4.603, 7.673, -10.358], [-4.646, 4.645, -10.354], [1.64, 4.61, -10.336], [-1.548, 1.541, -10.318], [-7.677, 6.129, -9.282], [-1.555, 6.182, -9.284], [-1.582, 3.095, -9.276], [-7.646, 9.219, -9.274], [-4.61, 9.217, -9.239], [-4.623, 3.091, -9.247], [1.553, 6.155, -9.238], [-4.62, 6.158, -9.212], [0.006, 3.083, -8.206], [-0.016, 6.156, -8.182], [-9.207, 6.159, -8.171], [-3.078, 9.233, -8.151], [-6.133, 9.238, -8.151], [-3.099, 3.071, -8.157], [-3.084, 6.158, -8.15], [-6.152, 6.154, -8.149], [-0.002, 4.614, -7.102], [0.006, 1.549, -7.1], [-0.004, 7.687, -7.08], [-6.148, 10.782, -7.075], [-3.076, 4.612, -7.073], [-3.073, 7.695, -7.064], [-6.159, 7.698, -7.067], [-6.158, 4.616, -7.065], [1.54, 4.621, -5.998], [-1.537, 1.537, -5.999], [-1.537, 4.61, -5.993], [-7.697, 7.705, -5.99], [-4.617, 7.696, -5.982], [-4.616, 4.616, -5.984], [-1.536, 7.691, -5.983], [-4.616, 10.778, -5.98], [1.54, 6.157, -4.905], [-1.536, 3.074, -4.903], [-4.618, 9.237, -4.896], [-7.698, 6.163, -4.898], [-7.698, 9.241, -4.901], [-1.537, 6.151, -4.899], [-4.616, 3.076, -4.897], [-4.617, 6.156, -4.896], [-6.157, 9.236, -3.81], [0.0, 0.0, -3.81], [-3.079, 6.157, -3.81], [-3.079, 9.236, -3.81], [-6.157, 6.157, -3.81], [0.0, 3.079, -3.81], [0.0, 6.157, -3.81], [-3.079, 3.079, -3.81], [-6.157, 10.775, -2.721], [0.0, 1.539, -2.721], [-3.079, 7.696, -2.721], [-6.157, 4.618, -2.721], [-6.157, 7.696, -2.721], [0.0, 4.618, -2.721], [0.0, 7.696, -2.721], [-3.079, 4.618, -2.721], [-4.618, 7.696, -1.633], [-4.618, 10.775, -1.633], [-1.539, 4.618, -1.633], [-1.539, 7.696, -1.633], [-4.618, 4.618, -1.633], [-7.696, 7.696, -1.633], [1.539, 4.618, -1.633], [-1.539, 1.539, -1.633], [-4.618, 9.236, -0.544], [-7.696, 6.157, -0.544], [-1.539, 6.157, -0.544], [-4.618, 3.079, -0.544], [-4.618, 6.157, -0.544], [1.539, 3.079, -0.544], [1.539, 6.157, -0.544], [-1.539, 3.079, -0.544], [-3.079, 6.157, 0.544], [-3.079, 9.236, 0.544], [0.0, 3.079, 0.544], [0.0, 6.157, 0.544], [-3.079, 3.079, 0.544], [-6.157, 6.157, 0.544], [-6.157, 9.236, 0.544], [0.0, 0.0, 0.544], [-3.079, 7.696, 1.633], [-6.157, 4.618, 1.633], [0.0, 4.618, 1.633], [0.0, 7.696, 1.633], [-3.079, 4.618, 1.633], [-6.157, 7.696, 1.633], [-6.157, 10.775, 1.633], [0.0, 1.539, 1.633], [-1.539, 4.618, 2.721], [-1.539, 7.696, 2.721], [-7.696, 7.696, 2.721], [1.539, 4.618, 2.721], [-1.539, 1.539, 2.721], [-4.618, 4.618, 2.721], [-4.618, 7.696, 2.721], [-4.618, 10.775, 2.721], [-1.539, 6.157, 3.81], [-4.618, 3.079, 3.81], [1.539, 3.079, 3.81], [1.539, 6.157, 3.81], [-1.539, 3.079, 3.81], [-4.618, 6.157, 3.81], [-4.618, 9.236, 3.81], [-7.696, 6.157, 3.81], [0.002, 3.07, 4.911], [0.003, 6.144, 4.909], [-6.16, 6.174, 4.902], [-6.162, 9.245, 4.91], [-9.238, 6.16, 4.912], [-3.076, 3.062, 4.895], [-3.078, 6.154, 4.88], [-3.078, 9.243, 4.882], [-3.078, 7.698, 5.944], [-3.08, 4.609, 5.954], [-6.155, 4.627, 5.964], [0.009, 7.678, 6.005], [-6.167, 10.784, 6.011], [-6.17, 7.716, 6.015], [0.006, 4.601, 6.012], [-0.001, 1.536, 6.018], [-4.61, 4.62, 7.03], [-4.588, 7.719, 7.044], [-1.565, 7.691, 7.039], [-1.565, 4.589, 7.051], [-4.602, 10.798, 7.059], [-1.53, 1.508, 7.122], [-7.714, 7.713, 7.136], [1.538, 4.61, 7.135], [-4.592, 6.168, 8.101], [-1.565, 6.136, 8.104], [-1.557, 9.237, 8.112], [-4.581, 9.264, 8.123], [-1.591, 3.056, 8.172], [-7.663, 6.164, 8.186], [1.552, 6.125, 8.267], [1.517, 3.093, 8.282], [-3.081, 6.087, 9.181], [-3.055, 9.434, 9.226], [-6.084, 6.28, 9.267], [-3.152, 2.906, 9.269], [-0.09, 6.121, 9.301], [-6.065, 9.212, 9.306], [-0.128, 3.238, 9.37], [-6.069, 12.126, 9.379], [-5.622, 7.824, 11.299], [-0.579, 7.391, 11.333], [-5.371, 10.434, 11.332], [-0.793, 4.795, 11.336], [-5.837, 5.232, 11.384], [-3.467, 3.796, 11.418], [-3.22, 6.33, 11.45], [-1.105, 2.234, 11.438], [-2.988, 8.845, 11.458], [-8.143, 6.83, 11.454], [1.661, 5.831, 11.496], [1.384, 3.234, 11.486], [-1.64, 6.17, 13.521], [-1.905, 3.61, 13.537], [-6.52, 6.652, 13.54], [-6.263, 9.22, 13.553], [-3.737, 10.246, 13.542], [-1.389, 8.731, 13.544], [-6.001, 11.792, 13.564], [0.9, 7.197, 13.575], [0.66, 4.619, 13.562], [0.396, 2.053, 13.569], [-4.234, 5.137, 13.574], [-3.986, 7.688, 13.578], [-0.71, 7.357, 15.702], [-0.962, 4.796, 15.709], [-1.223, 2.232, 15.717], [-3.009, 8.892, 15.707], [-3.257, 6.326, 15.709], [-3.516, 3.764, 15.702], [-5.328, 10.425, 15.721], [-5.586, 7.86, 15.717], [-5.846, 5.294, 15.708], [1.61, 5.821, 15.713], [1.358, 3.249, 15.719], [-8.137, 6.834, 15.72], [-1.666, 6.158, 17.894], [-1.918, 3.593, 17.897], [0.897, 7.185, 17.903], [-3.972, 7.69, 17.894], [-4.233, 5.128, 17.888], [-1.403, 8.721, 17.892], [-6.295, 9.234, 17.903], [-6.542, 6.664, 17.894], [-3.721, 10.256, 17.892], [0.639, 4.621, 17.9], [0.379, 2.054, 17.894], [-6.029, 11.801, 17.902], [-0.684, 7.352, 20.08], [-0.942, 4.791, 20.079], [-1.207, 2.231, 20.079], [-2.98, 8.887, 20.062], [-3.237, 6.319, 20.071], [-3.496, 3.757, 20.074], [-5.306, 10.434, 20.062], [-5.556, 7.867, 20.058], [-5.81, 5.298, 20.059], [1.618, 5.82, 20.068], [1.355, 3.253, 20.069], [-8.135, 6.842, 20.065], [-1.633, 6.156, 22.276], [-1.89, 3.596, 22.291], [0.917, 7.183, 22.271], [-3.939, 7.686, 22.233], [-4.194, 5.119, 22.25], [-1.365, 8.714, 22.261], [-6.283, 9.238, 22.224], [-6.53, 6.666, 22.221], [-3.697, 10.253, 22.228], [0.656, 4.62, 22.271], [0.393, 2.056, 22.248], [-6.024, 11.807, 22.24]]}}], "notes_on_the_results": {"notes": ["the search could add or remove atoms at the chemical potentials given, as if from a reservoir, and the interface energy includes what that gained; had the two crystals been their only source, with pure elements left over, the same cells would give 2.64 J/m², or less if those elements reacted in turn"]}, "run_times": ["structure search with the learned potential PET-MAD, 4 runs (187 to 248 atoms): 954 to 1,372 s each on 16 vCPUs (AMD EPYC).", "r²SCAN relaxation in our DFT code, 3 runs (187 to 248 atoms): 281 to 411 s each on 16 vCPUs (AMD EPYC).", "r²SCAN single point in our DFT code (224 atoms): 1,765 s on 16 vCPUs (Intel Xeon).", "r²SCAN single point in our DFT code, 2 runs (187 to 248 atoms): 246 to 282 s each on 16 vCPUs (AMD EPYC)."]}